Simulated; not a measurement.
{"formula": "Ti3Fe8Al", "space_group": "R3m", "property": "magnetocrystalline anisotropy and orbital moments", "method": {"name": "r²SCAN with spin–orbit coupling, in the projected form, by second variation, summed by tetrahedra, without the spins' canting", "program": "dft", "known_error": "On 20 ferromagnetic metals in our tests, given their measured structures and orders, it had the measured easy direction for 16 and the anisotropy constant within a factor of two for 10, but another order can reverse its sign. r²SCAN has no unique form for spins that can tilt. On 60 random magnets with small cells, in the DFT code but with smearing, older PAW data and coarser k-meshes, the spin–orbit part in its multicollinear form, which we trust less, differed from the projected form's by a median of 21%, and had the other sign for 6."}, "notes": ["The anisotropy is for 0 K, and includes the dipolar energy. We haven't tested the orbital moments against measurements.", "An element's sites are numbered as they come in the structure.", "The remaining notes are on the crystal's structure and ground state.", "r²SCAN puts the magnetic metals Cr, Fe and Co too low in energy beside many of their compounds, so one that has been made can seem unstable, most of all where that element is among its competing phases.", "r²SCAN can give a metal moments that are too large, or that the real one lacks, and can choose the wrong order."], "caution": "Some of these results are doubtful; see the notes after them.", "structure": {"cell": {"a": 4.803, "c": 23.574}, "sites": [["Ti", "3a", 0, 0, 0], ["Ti", "3a", 0, 0, 0.1269], ["Ti", "3a", 0, 0, 0.5037], ["Fe", "3a", 0, 0, 0.3138], ["Fe", "3a", 0, 0, 0.8139], ["Fe", "9b", 0.167, 0.833, 0.397], ["Fe", "9b", 0.1671, 0.8329, 0.8977], ["Al", "3a", 0, 0, 0.6268]], "relaxed_in": "r²SCAN", "starting_structure": "a guess, made by putting other elements into another crystal's structure, and relaxing or resizing it with learned potentials"}, "values": {"anisotropy_constant_MJ_per_m3": -0.052, "anisotropy_energy_meV_per_magnetic_atom": -0.0064, "easy_plane_at_right_angles_to": "c", "direction_is_clear_of_the_k_point_error": false, "spin_magnetisation_T": 1.06, "orbital_moments_μB": {"spins along c": {"Ti1": -0.021, "Ti2": -0.016, "Ti3": -0.017, "Fe1": 0.038, "Fe2": 0.033, "Fe3": 0.042, "Fe4": 0.043, "Al": -0.002}, "spins along a": {"Ti1": -0.024, "Ti2": -0.018, "Ti3": -0.017, "Fe1": 0.044, "Fe2": 0.042, "Fe3": 0.039, "Fe4": 0.04, "Al": -0.003}}}, "ground_state": {"method": "r²SCAN", "program": "dft", "energy_above_hull_meV_per_atom": 8, "magnetic_order": "ferrimagnetic"}, "notes_on_the_results": {"notes": ["Spin–orbit coupling is added to the collinear state by second variation. In r²SCAN the spin moments within atomic spheres are Ti1 −1.15, Ti2 −1.09, Ti3 −1.02, Fe1 2.39, Fe2 2.53, Fe3 2.48, Fe4 2.42, Al −0.13 μB. The magnetic atoms are taken to be those of Fe1, Fe2, Fe3 and Fe4.", "The spins come out lying in the plane at right angles to c. Along c they cost 0.0064 meV per magnetic atom more, so K = −0.052 MJ/m³, to within about 0.029 from the k-points and how they are summed. K is too near its error, so which direction is easier isn't settled.", "In meV per magnetic atom, the energy along a less that along c is made of −0.0082 from spin–orbit coupling in second variation with smearing, +0.0015 from removing the smearing and +0.0004 from the dipolar fields between the atoms (without a sample's shape). Half the change in each element's spin–orbit energy is Ti −0.0005, Fe −0.0076, Al +0.0000. That splits what two elements cause together equally between them, and would add up to the first part if second order were exact.", "Orbital moments are means over a site's atoms, projected on orthogonalised (Löwdin) atomic orbitals, in second variation, and positive where parallel to the atom's spin.", "The anisotropy field 2|K|/M would be 0.123 T, but no field, magnetic hardness or energy product is given as a value, since K's sign isn't settled.", "The dipolar part is summed over the spin density of the run without spin–orbit coupling. It leaves out each atom's field on itself, taking an atom to be all the points that lie nearest to it. With touching spheres as the atoms, it would be +0.0006 meV per magnetic atom, in place of +0.0004.", "In its projected form, r²SCAN sees the spin density only along the direction that is being tested, so a tilt of the spins away from that direction has no exchange field. Symmetry lets the spins cant when they lie along some of these directions. The projected form leaves out the energy of that canting, which can exceed the whole anisotropy, and reverse its sign.", "The finest k-mesh has 2,048 points. The directions' energies are summed on it by tetrahedra, which have no smearing but converge more slowly with the k-mesh. The density, the spin and orbital moments and the elements' shares have a Gaussian smearing of 0.1 eV. The PAW data and the cutoff, of 561 eV, are the defaults of the DFT code."]}, "run_times": {"this_property": ["r²SCAN single point (12 atoms, 256 k-points, spin-polarised): 91 s on 4 vCPUs (Intel Xeon).", "NumPy and SciPy, dipolar sum over the spin density: 14 s on 4 vCPUs (Intel Xeon).", "r²SCAN single point with force-theorem magnetic anisotropy, continued from the converged state (12 atoms, 256 k-points, 2,048-point k-mesh for the non-self-consistent bands, spin-polarised): 16 min on 4 vCPUs (Intel Xeon).", "Together these used 71 vCPU-minutes."]}}